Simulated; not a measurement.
{"material": "amorphous SiO₂/largely crystalline HfO₂ with an oxide layer of 50% Eu and 50% Lu, at 10.9×10¹⁴ cations/cm²", "family": "thinner and thicker dipole layers between amorphous silica and largely crystalline hafnia", "design": {"dopant": "Eu", "codopant": "Lu", "share": 50, "cations": 12}, "added_cations_1e14_per_cm2": {"Eu": 5.44, "Lu": 5.44}, "method": "Learned potentials made this structure. NEP89 quenched the two films, and PET-MAD relaxed them, and then, with every mass set to 25 u, melted the middle of the stack at 5000 K, held it at 3200 K for 4.5 ps, cooled it to 1400 K in 9 ps and then to 100 K, and relaxed it. r²SCAN in VASP at 420 eV (PAW, Γ point, dipole correction) then relaxed it for up to 12 steps, towards 0.12 eV/Å. Atoms tagged 0 stayed where the potentials put them, and those tagged 2 moved as one body. A threshold shift is the vacuum step of a blank, which is the same stack with a layer of HfO₂, less this stack's. The learned potential is poor for open 4f shells, so it melted Y in place of Eu, and only the DFT relaxation tells the two apart. There Eu is trivalent, with its 4f electrons held in the core, so their levels are left out of the gap. Our DFT code has no PAW file of Eu, Gd or Yb with 4f in the core, so VASP calculated these cells. The undoped ones are our DFT code's. The blank's layer has as many cations as this one. What HSE06 adds to the blank is taken from a blank with eight. No cell was tested for whether bonds still join the silica to the hafnia.", "check_against_measurements": "At this dose the method failed its check. With La, Al and Y, mean shifts from the blank were 0.37 V off, where predicting no shift gives 0.29, though the three came out in the measured order. From the stack with no layer, which wasn't the check's zero, they were 0.20 V off. The measured values were interpolated or scaled from other doses, and the other elements and quantities are unchecked at this one. No measured shift was compared for Eu. No measured shift was compared for Lu.", "limits": "There is no silicon channel, gate metal or fixed charge, and the layer was put at the interface by hand. The potentials have no explicit long-range electrostatics. PET-MAD's energies favour large dipoles more than r²SCAN's do, so it probably exaggerates differences between layers. The slab's free faces can set its gap. The melt's height is fixed by an assumed volume for each oxide, which the added thickness mostly repeats.", "note": "This is one small glass. Its step scatters from glass to glass by 0.6 to 1.2 V, depending on the layer, so only the mean of many is a prediction. A state's shares are of its weight inside VASP's PAW spheres, and another division would give other shares.", "zero_of_the_shifts": "The blank only adds HfO₂ to HfO₂, which should shift nothing, yet its vacuum step lies 0.41 ± 0.05 V from that of the stack with no layer, for an unknown cause. So the zero of these shifts is unsure by about that much, and those from the blank were mostly more negative than the measured ones.", "threshold_shift_of_all_cells_V": {"mean": -0.545, "standard_error": 0.083, "cells": 128, "mean_from_the_stack_with_no_layer": -0.135}, "r2SCAN": {"vacuum_step_hafnia_less_silica_eV": -1.749, "slab_gap_eV": 4.057, "highest_filled_state_shares": {"Si": 0.0, "O": 0.96, "Hf": 0.0, "Lu": 0.04, "Eu": 0.0}, "lowest_empty_state_shares": {"Si": 0.0, "O": 0.15, "Hf": 0.84, "Lu": 0.01, "Eu": 0.0}, "threshold_shift_V": -0.244, "largest_force_left_eV_per_angstrom": 0.891, "dopants": {"Eu": {"effective_coordination_number": 5.65, "oxygen_bond_angstrom": 2.334, "share_of_its_oxygens_on_Si": 0.46, "share_of_its_oxygens_on_Hf": 0.46}, "Lu": {"effective_coordination_number": 5.08, "oxygen_bond_angstrom": 2.168, "share_of_its_oxygens_on_Si": 0.52, "share_of_its_oxygens_on_Hf": 0.41}}, "Si_O_Si_bridges": 38, "oxygens_on_one_Si": 20, "O_O_bonds": 0}, "structure_from_the_learned_potentials": {"cell_angstrom": [10.5, 10.5, 31.0], "elements": "Si Si Si O O Si O Si O O O O O Si O Si O Si O O O Si O O Si O O O O O Si Si Si O Si Si O Si O O O O Si O Si O O O O O Si Si O O O Si Si O O O Si O O Si O O O O O O O O O O Hf O Hf Hf Hf O O Hf O O O O O O Hf Hf O Hf Hf O O Hf Hf O O Hf Hf Hf O O O Hf O Hf O Hf Hf O O O O O Hf O O Hf O O O O O O O O O O Hf O O O O O Hf O O Hf O O O Hf Lu O O O Lu Eu O O Eu O O Lu O O O Eu Lu O Lu O O O O O Eu O Lu O Eu Eu", "tags": "011111111000010101011101111100100011001111100111110000000001000010010111211122221121122112212122121221212111221211121122111121211211222121222221111111111111111111111111111111", "positions_angstrom": [[6.223, 4.49, 6.788], [1.446, 1.346, 11.603], [9.175, 2.054, 11.054], [1.252, 1.492, 13.175], [6.521, 8.602, 17.033], [1.795, 4.394, 11.175], [0.936, 4.797, 9.837], [7.922, 9.249, 17.329], [9.989, 5.62, 15.124], [4.187, 0.811, 6.138], [7.568, 8.087, 6.24], [6.368, 3.982, 8.316], [7.666, 4.291, 6.04], [9.699, 8.993, 13.119], [9.73, 7.758, 7.721], [4.508, 6.685, 14.239], [4.166, 2.169, 8.332], [5.596, 3.837, 13.451], [9.373, 4.705, 7.975], [9.013, 2.518, 12.584], [8.724, 7.705, 13.364], [0.145, 9.183, 15.911], [4.89, 8.663, 6.593], [0.603, 0.081, 16.569], [5.032, 1.09, 14.694], [6.733, 7.116, 11.492], [3.706, 0.537, 15.356], [4.787, 2.492, 13.875], [3.679, 10.112, 8.431], [10.27, 10.38, 7.448], [7.295, 10.395, 9.662], [9.988, 9.17, 8.462], [6.169, 7.696, 7.048], [6.127, 0.39, 8.613], [6.072, 7.826, 10.249], [3.416, 6.875, 11.254], [9.416, 6.224, 5.691], [9.2, 7.764, 6.186], [9.308, 3.33, 10.072], [3.15, 5.294, 11.012], [0.81, 7.828, 16.53], [9.024, 8.961, 16.129], [1.289, 9.087, 10.715], [8.571, 9.499, 9.139], [10.389, 3.931, 8.987], [6.492, 9.428, 10.723], [7.792, 1.291, 10.447], [4.797, 1.319, 10.568], [4.472, 7.526, 10.241], [5.766, 3.985, 11.869], [9.216, 4.729, 6.345], [3.746, 9.859, 6.811], [6.428, 7.874, 8.672], [5.076, 3.48, 6.183], [2.205, 9.547, 6.271], [0.645, 10.102, 6.115], [0.906, 2.618, 6.446], [0.977, 9.071, 9.082], [0.717, 1.18, 5.643], [2.072, 2.779, 11.064], [3.995, 2.358, 6.712], [5.842, 6.102, 6.75], [2.51, 2.918, 6.32], [4.596, 0.791, 9.094], [10.449, 8.968, 11.667], [0.59, 2.769, 8.066], [10.373, 3.712, 5.769], [2.134, 10.43, 11.116], [10.183, 8.895, 5.42], [5.983, 0.167, 13.737], [4.807, 5.082, 14.185], [2.048, 7.707, 11.065], [9.857, 4.514, 23.758], [7.094, 3.818, 14.14], [5.992, 1.675, 17.806], [3.051, 8.885, 21.103], [1.108, 0.379, 24.051], [6.357, 8.287, 25.148], [2.853, 3.041, 25.15], [6.357, 9.761, 23.759], [9.688, 3.004, 19.464], [9.884, 1.857, 21.31], [6.356, 1.789, 23.565], [1.076, 0.604, 21.91], [6.748, 5.996, 19.653], [4.605, 1.744, 25.523], [1.106, 1.749, 25.523], [9.409, 2.268, 15.56], [6.214, 1.939, 21.493], [9.856, 3.043, 25.15], [2.858, 9.764, 23.764], [8.015, 4.373, 19.891], [6.353, 3.039, 25.15], [1.251, 3.062, 21.028], [1.106, 6.997, 25.524], [9.86, 8.292, 25.152], [4.47, 9.688, 19.803], [2.857, 1.791, 23.565], [6.242, 1.52, 15.805], [4.606, 0.377, 24.05], [4.604, 5.626, 24.044], [7.971, 9.785, 20.264], [6.36, 7.037, 23.561], [4.416, 7.838, 18.956], [8.102, 1.744, 25.521], [1.372, 9.807, 20.229], [9.731, 5.542, 19.419], [2.997, 2.021, 21.478], [8.107, 6.994, 25.517], [1.106, 5.63, 24.047], [6.483, 7.013, 21.406], [1.102, 4.191, 25.577], [4.626, 6.229, 21.846], [4.646, 3.092, 21.172], [0.832, 7.937, 20.397], [4.605, 4.185, 25.571], [0.951, 4.311, 19.387], [7.006, 3.25, 18.606], [9.862, 1.793, 23.567], [2.857, 8.29, 25.15], [8.023, 5.66, 21.843], [6.129, 8.858, 20.614], [2.252, 9.394, 18.465], [8.205, 0.572, 21.878], [8.105, 4.187, 25.573], [7.996, 3.032, 21.385], [9.859, 9.764, 23.763], [8.308, 8.279, 21.469], [8.592, 8.573, 18.672], [6.356, 4.511, 23.758], [2.741, 6.87, 21.344], [10.484, 1.152, 10.836], [4.608, 6.992, 25.517], [2.855, 7.041, 23.563], [9.867, 7.043, 23.564], [4.619, 0.596, 21.931], [8.105, 5.626, 24.046], [7.752, 6.015, 16.714], [2.853, 4.513, 23.762], [8.106, 0.376, 24.05], [4.608, 9.434, 25.575], [8.105, 9.436, 25.576], [1.109, 9.439, 25.58], [2.913, 4.103, 16.871], [7.869, 1.624, 14.228], [3.313, 7.028, 15.284], [5.97, 7.375, 14.366], [7.914, 0.38, 17.67], [6.025, 3.018, 10.103], [0.352, 3.149, 14.101], [1.071, 4.8, 12.58], [2.451, 5.673, 19.741], [1.41, 6.27, 14.374], [1.135, 5.812, 21.996], [0.378, 8.958, 14.285], [9.841, 6.838, 21.371], [1.243, 5.349, 17.539], [8.637, 10.214, 13.254], [2.895, 0.84, 19.891], [7.85, 5.905, 14.564], [9.769, 6.388, 17.217], [4.755, 0.1, 18.031], [5.942, 6.696, 17.791], [4.206, 2.624, 17.366], [4.134, 5.577, 17.322], [2.06, 4.208, 15.11], [1.496, 2.814, 17.938], [9.96, 0.342, 19.865], [2.805, 0.749, 17.299], [6.393, 0.788, 19.851], [6.826, 8.823, 12.964], [3.791, 7.102, 12.815], [2.64, 7.21, 17.862], [9.816, 1.649, 17.603]]}, "structure_after_r2SCAN": {"cell_angstrom": [10.5, 10.5, 31.0], "elements": "Si Si Si O O Si O Si O O O O O Si O Si O Si O O O Si O O Si O O O O O Si Si Si O Si Si O Si O O O O Si O Si O O O O O Si Si O O O Si Si O O O Si O O Si O O O O O O O O O O Hf O Hf Hf Hf O O Hf O O O O O O Hf Hf O Hf Hf O O Hf Hf O O Hf Hf Hf O O O Hf O Hf O Hf Hf O O O O O Hf O O Hf O O O O O O O O O O Hf O O O O O Hf O O Hf O O O Hf Lu O O O Lu Eu O O Eu O O Lu O O O Eu Lu O Lu O O O O O Eu O Lu O Eu Eu", "tags": "011111111000010101011101111100100011001111100111110000000001000010010111211122221121122112212122121221212111221211121122111121211211222121222221111111111111111111111111111111", "positions_angstrom": [[6.223, 4.49, 6.788], [1.576, 1.227, 11.438], [9.285, 1.955, 10.992], [1.463, 1.333, 13.014], [6.811, 7.86, 16.932], [1.926, 4.264, 11.03], [0.981, 4.779, 9.796], [8.204, 8.559, 17.14], [10.269, 5.183, 15.006], [4.187, 0.811, 6.138], [7.568, 8.087, 6.24], [6.368, 3.982, 8.316], [7.666, 4.291, 6.04], [9.938, 8.698, 13.078], [9.73, 7.758, 7.721], [4.77, 6.525, 14.181], [4.166, 2.169, 8.332], [5.868, 3.614, 13.474], [9.373, 4.705, 7.975], [9.212, 2.302, 12.552], [8.947, 7.421, 13.198], [0.379, 8.605, 15.808], [4.89, 8.663, 6.593], [0.8, -0.507, 16.485], [5.305, 0.829, 14.543], [6.919, 7.045, 11.392], [4.019, 0.173, 15.183], [4.977, 2.358, 14.006], [3.679, 10.112, 8.431], [10.27, 10.38, 7.448], [7.298, 10.379, 9.654], [9.988, 9.17, 8.462], [6.169, 7.696, 7.048], [6.127, 0.39, 8.613], [6.155, 7.793, 10.242], [3.496, 6.714, 11.225], [9.416, 6.224, 5.691], [9.2, 7.764, 6.186], [9.358, 3.289, 10.087], [3.289, 5.157, 10.825], [1.06, 7.246, 16.397], [9.266, 8.266, 15.908], [1.407, 8.975, 10.659], [8.571, 9.499, 9.139], [10.389, 3.931, 8.987], [6.531, 9.393, 10.724], [7.852, 1.25, 10.43], [4.82, 1.307, 10.57], [4.574, 7.478, 10.341], [5.953, 3.794, 11.896], [9.216, 4.729, 6.345], [3.746, 9.859, 6.811], [6.428, 7.874, 8.672], [5.076, 3.48, 6.183], [2.205, 9.547, 6.271], [0.645, 10.102, 6.115], [0.906, 2.618, 6.446], [0.977, 9.071, 9.082], [0.717, 1.18, 5.643], [2.168, 2.66, 10.861], [3.995, 2.358, 6.712], [5.842, 6.102, 6.75], [2.51, 2.918, 6.32], [4.596, 0.791, 9.094], [10.588, 8.868, 11.613], [0.59, 2.769, 8.066], [10.373, 3.712, 5.769], [2.278, 10.312, 10.99], [10.183, 8.895, 5.42], [6.252, 0.076, 13.451], [5.307, 4.983, 14.188], [2.15, 7.578, 11.015], [10.427, 3.673, 23.56], [7.372, 3.476, 14.106], [6.353, 0.999, 17.692], [3.512, 8.106, 20.924], [1.678, -0.462, 23.853], [6.927, 7.447, 24.95], [3.423, 2.2, 24.952], [6.927, 8.921, 23.561], [10.239, 2.307, 19.464], [10.438, 1.064, 21.17], [6.926, 0.948, 23.368], [1.605, -0.2, 21.742], [7.209, 5.154, 19.529], [5.175, 0.904, 25.325], [1.677, 0.909, 25.326], [9.675, 1.908, 15.508], [6.765, 1.104, 21.329], [10.427, 2.202, 24.953], [3.428, 8.923, 23.567], [8.544, 3.59, 19.796], [6.924, 2.199, 24.952], [1.818, 2.264, 20.882], [1.677, 6.157, 25.326], [10.43, 7.451, 24.954], [5.002, 8.966, 19.714], [3.427, 0.951, 23.367], [6.544, 1.078, 15.678], [5.177, -0.463, 23.852], [5.174, 4.785, 23.846], [8.478, 8.982, 20.136], [6.93, 6.197, 23.363], [4.816, 7.107, 18.917], [8.673, 0.904, 25.324], [1.85, 9.014, 20.058], [10.182, 4.807, 19.288], [3.523, 1.23, 21.312], [8.678, 6.154, 25.319], [1.676, 4.79, 23.85], [7.044, 6.211, 21.248], [1.673, 3.351, 25.379], [5.192, 5.417, 21.674], [5.199, 2.241, 20.972], [1.334, 7.116, 20.092], [5.175, 3.345, 25.374], [1.467, 3.606, 19.274], [7.697, 2.382, 18.44], [10.433, 0.953, 23.369], [3.428, 7.449, 24.952], [8.6, 4.849, 21.665], [6.656, 8.034, 20.469], [2.573, 8.744, 18.255], [8.724, -0.245, 21.731], [8.675, 3.346, 25.375], [8.486, 2.214, 21.244], [10.429, 8.923, 23.566], [8.867, 7.447, 21.266], [8.992, 7.896, 18.439], [6.926, 3.67, 23.56], [3.353, 6.062, 21.111], [10.588, 1.057, 10.696], [5.178, 6.152, 25.319], [3.426, 6.2, 23.366], [10.438, 6.203, 23.366], [5.169, -0.252, 21.741], [8.676, 4.785, 23.848], [8.108, 5.436, 16.66], [3.424, 3.673, 23.564], [8.677, -0.465, 23.853], [5.179, 8.594, 25.377], [8.675, 8.595, 25.378], [1.679, 8.599, 25.382], [3.317, 3.525, 16.725], [8.161, 1.336, 14.165], [3.652, 6.777, 15.333], [6.144, 7.36, 14.165], [8.175, -0.313, 17.382], [6.066, 2.96, 10.064], [0.589, 2.96, 14.09], [1.291, 4.629, 12.479], [3.059, 4.81, 19.568], [1.723, 6.05, 14.259], [1.713, 5.028, 21.778], [0.677, 8.482, 14.177], [10.412, 6.041, 21.191], [1.622, 4.734, 17.454], [8.917, 9.93, 13.369], [3.386, 0.035, 19.771], [8.078, 5.645, 14.474], [10.125, 5.754, 17.137], [5.155, -0.551, 17.941], [6.315, 5.98, 17.763], [4.623, 2.037, 17.345], [4.567, 4.956, 17.113], [2.458, 3.903, 15.01], [1.935, 2.211, 17.809], [10.421, -0.418, 19.734], [3.123, 0.15, 17.195], [6.922, -0.049, 19.705], [7.099, 8.676, 12.846], [3.778, 6.734, 12.842], [3.012, 6.617, 17.663], [9.984, 1.08, 17.497]]}, "run_times": ["melt and quench of 2 cells with the learned potential PET-MAD, 64 runs (174 atoms): 2,977 to 5,186 s each on 4 vCPUs (AMD EPYC, Intel Xeon).", "r²SCAN relaxation in VASP, 128 runs (174 atoms): 2,202 to 7,858 s each on 16 vCPUs (AMD EPYC, Intel Xeon).", "HSE06 single point in VASP, 4 runs (174 atoms): 1,638 to 2,605 s each on 16 vCPUs (AMD EPYC, Intel Xeon)."]}